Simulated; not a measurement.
{"formula": "Ba2Pd5Bi3", "space_group": "Ibam", "property": "plasma frequency and Fermi velocity", "method": {"name": "r²SCAN+rVV10", "program": "The DFT code and BoltzTraP2 26.3.1", "known_error": "In our tests on 28 metals, its plasma frequencies missed the measured ones by 13% in the median and were mostly too high, most of all in the magnets Fe and FeSn, at 1.7 and 2.6 times the measured."}, "notes": ["BoltzTraP2 interpolated the bands from 1408 irreducible k-points. The sums over the Fermi surface are at 300 K, without spin–orbit coupling. The plasma frequency is Drude's, unscreened. All electrons are taken to have one mean free path λ, which isn't calculated. Correlations that make electrons heavier are left out."], "values": {"plasma_frequency_eV": 2.18, "rms_fermi_velocity_1e5_m_per_s": 2.59, "resistivity_times_mean_free_path_1e-16_ohm_m2": 29.3, "lowest_plasma_frequency_eV": 1.72, "highest_plasma_frequency_eV": 2.49, "resistivity_times_mean_free_path_along_best_axis_1e-16_ohm_m2": 22.9, "resistivity_times_mean_free_path_along_worst_axis_1e-16_ohm_m2": 44.3}, "structure": {"cell": {"a": 10.998, "b": 12.98, "c": 6.912}, "sites": [["Ba", "8j", 0.2339, 0.1275, 0], ["Pd", "4a", 0, 0, 0.25], ["Pd", "8g", 0, 0.2719, 0.25], ["Pd", "8j", 0.1469, 0.3863, 0], ["Bi", "4b", 0.5, 0, 0.25], ["Bi", "8j", 0.1086, 0.8623, 0]], "relaxed_in": "r²SCAN+rVV10", "starting_structure": "a calculated one from the Alexandria database"}, "ground_state": {"method": "r²SCAN+rVV10", "program": "dft", "energy_above_hull_meV_per_atom": 47, "magnetic_order": "none"}, "notes_on_the_results": {"notes": ["The plasma frequency is 2.49 eV along c, 2.25 along b and 1.72 along a, with a root mean square of 2.18. On their own k-mesh, these sums have 0.67 states per eV and atom at the Fermi level.", "The resistivity times λ is 22.9 × 10⁻¹⁶ Ω m² along c, 27.8 along b and 44.3 along a, with a harmonic mean of 29.3."]}, "run_times": {"this_property": ["r²SCAN+rVV10 single point with band energies, 11 runs (20 atoms, 96 k-points): from 38 s (bands at 89 k-points) to 2.7 min (bands at 469 k-points) on 16 vCPUs (Intel Xeon), summing to 18 min.", "BoltzTraP2, band interpolation and Boltzmann transport, 5 runs (20 atoms, 9 bands): from 2 s (38 irreducible k-points) to 10 s (1,408 irreducible k-points) on 4 vCPUs (AMD EPYC), summing to 20 s.", "Together these used 4.7 vCPU-hours."]}}